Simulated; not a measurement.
{"conductor": "TiSi (FeB type)", "space_group": "Pnma (62)", "shape": "a free-standing wire along [001]", "atoms_in_the_bare_cut's_repeat": "Ti4Si4", "nominal_diameter_nm_at_r²SCAN's_lattice": 0.55, "series": ["The wires of TiSi (FeB type) along [001]"], "about": "The ballistic conductance counts the channels that are open along the current, with the atoms at rest. It's the most that this perfect periodic structure could pass, with ideal contacts, and isn't a resistivity: a real line conducts far less once it's longer than a mean free path, and roughness can scatter its surface's states most.", "method": "Plane-wave PAW DFT in VASP, in r²SCAN, PBEsol and RPBE, at 450 eV, with the datasets Si and Ti_pv, about 11 Å of vacuum and no dipole correction. The structure is r²SCAN's, and in PBEsol and RPBE it's scaled evenly to that method's own bulk volume, without being relaxed again. The self-consistent run, which gives the work function, has a Gaussian smearing of 0.06 eV, and k-points that span 60 Å or more. In its fixed potential we took the bands and their slopes at 57 k-points in r²SCAN, on a mesh that is 5 times as fine near the Fermi level. Our own script then continued each level linearly across its cell of that mesh, found the chemical potential at 300 K, and averaged the number of open channels over the electrons' energies. The bulk's values are calculated likewise, along the same direction. The nominal diameter and cross-section are those of a cylinder that holds the conductor's atoms at the bulk's mean volume for an atom. The excess energy is at 0 K, over as much of the bulk crystal as its atoms make. 1 fΩ m² is 10⁻¹⁵ Ω m², and one quantum is 77.5 µS.", "structure_found_by": "Of the round cuts of about this diameter through the crystal, we took the one that breaks the fewest bonds for its girth and keeps near the formula, by a count of bonds and not by DFT. It keeps r²SCAN's bulk lattice along its axis, in the shortest repeat. PBEsol relaxed all its atoms, both as cut and from a shaken start with no symmetry. The shaken one ended no lower, to within 5 meV, so r²SCAN then relaxed the other. Longer repeats and other packings weren't searched, so it needn't be the lowest form, and a real wire might reconstruct or break up. r²SCAN's relaxation has 0.1 eV of smearing, and k-points that span 80 Å or more. With those it also tried a start with parallel moments and one with mixed signs. The cell is 0.140 eV lower with moments, so it was relaxed again with them, and the other methods start from those. Each method's final run also started from larger moments, whose state is taken, with no further relaxation, if it's over 3 meV lower. r²SCAN was also searched again with its final run's settings, from parallel and mixed moments, and the lowest settled state is taken if it's over 3 meV lower, in that method alone and with no further relaxation. Another magnetic order may be lower still.", "tests": "Our sums gave free electrons' exact conductance within 1% in one, two and three dimensions, but they can miscount at a node or a small gap, usually upwards, unless the mesh there is very fine. Several metals' bulk conductances are within about 1% of those that a second code, our DFT code, gave by another method, and CoSi's and CuAl2's within 3%. A finer mesh moved most tested bulks' by at most about 1%. In six wires, of Cu, Ru, Mo, NiAl, CoSi and NbAs, a cutoff of 600 eV, 5 Å more vacuum or denser k-points in the self-consistent run moved r²SCAN's conductance by at most 1.3%, its excess energy by 0.2% and its work function by 0.09 eV (2%). Two other settings matter more. ", "lab_check": "The conductance hasn't been checked against measurements. The work functions missed our check, on 24 clean faces of ten elements, in films of 1.5 nm or more, against Derry, Kern and Worth's recommended values (as arXiv:1902.07811 quotes them). On average r²SCAN's were 0.28 eV (5.9%) off, PBEsol's 0.20 eV (4.2%) and RPBE's 0.41 eV (8.7%), mostly too low, where our mark was 5%. Their changes between faces were 38 to 43% off, against a mark of 35%, though about 89% had the right sign.", "doubts": ["Some of these results are doubtful; see the notes after them."], "results": {"r²SCAN": {"ballistic_conductance_along": {"[001]": {"in_quanta_of_2e2_over_h": 1.48, "per_area_of_the_cross_section_per_fOhm_m2": 0.484, "the_bulk's_per_fOhm_m2": 0.232, "over_the_bulk's": 2.09, "quanta_with_the_chemical_potential_shifted_by_eV": {"-0.2": 0.503, "-0.1": 0.617, "+0.1": 1.29, "+0.2": 1.8}, "percent_in_the_up_spin": 100, "conductivity_over_the_bulk's_if_all_states_had_one_lifetime": 1.54}}, "density_of_states_at_the_chemical_potential_per_eV_and_atom_of_the_conductor": 0.701, "the_bulk's_density_of_states": 0.239, "work_function_eV": 4.07, "excess_energy_eV_per_atom": 1.34, "excess_energy_per_nominal_surface_J_m2": 2.0, "moments_in_the_atoms'_spheres_muB": {"least": -0.09, "most": 0.82, "sum": 1.77}}, "PBEsol": {"lengths_scaled_by": 0.9945, "ballistic_conductance_along": {"[001]": {"in_quanta_of_2e2_over_h": 0.895, "per_area_of_the_cross_section_per_fOhm_m2": 0.296, "the_bulk's_per_fOhm_m2": 0.245, "over_the_bulk's": 1.21, "quanta_with_the_chemical_potential_shifted_by_eV": {"-0.2": 0.175, "-0.1": 0.54, "+0.1": 1.25, "+0.2": 2.62}, "percent_in_the_up_spin": 58, "conductivity_over_the_bulk's_if_all_states_had_one_lifetime": 0.555}}, "density_of_states_at_the_chemical_potential_per_eV_and_atom_of_the_conductor": 1.23, "the_bulk's_density_of_states": 0.261, "work_function_eV": 4.08, "excess_energy_eV_per_atom": 1.457, "excess_energy_per_nominal_surface_J_m2": 2.19, "moments_in_the_atoms'_spheres_muB": {"least": -0.01, "most": 0.42, "sum": 0.63}}, "RPBE": {"lengths_scaled_by": 1.0103, "ballistic_conductance_along": {"[001]": {"in_quanta_of_2e2_over_h": 1.61, "per_area_of_the_cross_section_per_fOhm_m2": 0.515, "the_bulk's_per_fOhm_m2": 0.235, "over_the_bulk's": 2.19, "quanta_with_the_chemical_potential_shifted_by_eV": {"-0.2": 0.503, "-0.1": 0.624, "+0.1": 1.48, "+0.2": 1.74}, "percent_in_the_up_spin": 100, "conductivity_over_the_bulk's_if_all_states_had_one_lifetime": 1.51}}, "density_of_states_at_the_chemical_potential_per_eV_and_atom_of_the_conductor": 0.831, "the_bulk's_density_of_states": 0.273, "work_function_eV": 3.93, "excess_energy_eV_per_atom": 1.179, "excess_energy_per_nominal_surface_J_m2": 1.72, "moments_in_the_atoms'_spheres_muB": {"least": -0.04, "most": 0.69, "sum": 1.65}}}, "agreement_on_the_conductance_per_area": {"[001]": {"range_across_methods_as_percent_of_their_mean": 51, "it_is": "above the bulk's in every method"}}, "inside_the_wire": {"about": "In r²SCAN. The shares of the conductance along [001] weigh each state by its projections on the atoms' spheres, which favour d orbitals.", "a_bond_joins_atoms_of_the_ideal_cut_within_A": 3.08, "percent_of_the_bulk's_bonds_lost": 41, "mean_change_in_a_bond's_length_percent": -0.0, "widest_distance_across_between_nuclei_A": 3.9, "percent_of_atoms_that_lost_a_bond": 100, "percent_of_the_conductance_on_those": 100}, "structure_in_r²SCAN": {"repeat_A": [[4.9922, 0.0, 0.0]], "currents'_directions": {"[001]": [1.0, 0.0, 0.0]}, "atoms_A": [["Si", 3.032, 3.825, 5.281], ["Si", 1.906, 1.903, 6.138], ["Ti", 4.452, 2.326, 6.904], ["Ti", 1.719, 3.825, 7.852], ["Ti", 0.555, 3.825, 4.949], ["Si", 1.906, 5.747, 6.139], ["Ti", 4.452, 5.324, 6.904], ["Si", 4.212, 3.825, 8.834]], "their_moments_muB": [-0.04, -0.05, 0.43, 0.29, 0.82, -0.05, 0.43, -0.09]}, "notes_on_the_results": {"doubts": ["It has moments in r²SCAN, unlike the bulk in these runs. r²SCAN tends to overestimate a metal's moments, so they may be too large or spurious.", "In r²SCAN and RPBE the conductance changes by over half within 0.1 eV of the chemical potential, so a small error in the levels would move it much.", "In PBEsol a start from larger moments didn't settle or gave no result.", "In PBEsol the density hadn't fully settled after three restarts, which can move the work function by tenths of an eV."]}, "run_times": ["r²SCAN relaxation of a bulk crystal, in VASP, 2 runs (8 atoms): 117 to 236 s each on 16 vCPUs (AMD EPYC).", "r²SCAN bands of a bulk crystal, in VASP (8 atoms): 3,842 s on 32 vCPUs (AMD EPYC).", "PBEsol relaxation of a bulk crystal, in VASP, 2 runs (8 atoms): 34 to 178 s each on 16 vCPUs (Intel Xeon).", "PBEsol bands of a bulk crystal, in VASP (8 atoms): 1,099 s on 32 vCPUs (AMD EPYC).", "RPBE relaxation of a bulk crystal, in VASP, 2 runs (8 atoms): 49 to 155 s each on 16 vCPUs (AMD EPYC, Intel Xeon).", "RPBE bands of a bulk crystal, in VASP (8 atoms): 1,544 s on 32 vCPUs (AMD EPYC).", "PBEsol relaxation of a wire, in VASP, 2 runs (8 atoms): 104 to 109 s each on 16 vCPUs (AMD EPYC).", "r²SCAN relaxation of a wire, in VASP, 2 runs (8 atoms): 264 to 640 s each on 16 vCPUs (AMD EPYC, Intel Xeon).", "r²SCAN single point of a wire, in VASP, 5 runs (8 atoms): 124 to 633 s each on 16 vCPUs (AMD EPYC).", "r²SCAN bands of a wire, in VASP (8 atoms): 822 s on 16 vCPUs (AMD EPYC).", "r²SCAN single point of a bulk crystal, in VASP (8 atoms): 369 s on 16 vCPUs (AMD EPYC).", "PBEsol bands of a wire, in VASP (8 atoms): 3,131 s on 16 vCPUs (AMD EPYC).", "PBEsol single point of a wire, in VASP (8 atoms): 498 s on 16 vCPUs (AMD EPYC).", "PBEsol single point of a bulk crystal, in VASP (8 atoms): 130 s on 16 vCPUs (Intel Xeon).", "RPBE bands of a wire, in VASP (8 atoms): 420 s on 16 vCPUs (AMD EPYC).", "RPBE single point of a wire, in VASP (8 atoms): 85 s on 16 vCPUs (AMD EPYC).", "RPBE single point of a bulk crystal, in VASP (8 atoms): 143 s on 16 vCPUs (AMD EPYC)."]}